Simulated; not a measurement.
{"series": "A surface atom hands back one end group and leaves with two (the surface: Ge(111), with one H on each top Ge atom; the site: 1; the atom's end groups: X₃; the atom's bonds to the solid: 1; the earlier steps: 2 × HX; the group that moves: X)", "what_changes": "the halogen X", "about": "These values are gathered from the members' own records, and the series may have further members that aren't given here. A pair of members is compared in the methods that have both. The methods disagree on it if two put it in opposite orders, each by more than any stated margin, and it's otherwise too close to tell if one is within that margin. Signs are counted likewise. A percentage is null where the mean size is within the margin. Agreement between methods doesn't show that they're right.", "quantities": [{"quantity": "the barrier from the lowest earlier minimum on the surface to the saddle, in eV", "methods_and_checks": ["Plane-wave PAW DFT on slabs in VASP 6.6.1, with no zero-point terms. A learned potential proposed the structures, r²SCAN+rVV10 converged them, and any other method is a single point on those. Against seven measured activation energies of eliminations from silanes, halodisilanes and germanes in the gas, r²SCAN+rVV10 with zero-point terms was off by 0.18 eV on average (8%), and missed our mark on the changes between like reactions (0.28 eV off, or about 100% of their mean size). On those molecules ωB97M-V (7%) and CCSD(T) (5%) met our marks. Taking SiF₂, SiCl₂, GeCl₂ or GeBr₂ out of a whole dimer on a perfect (100) terrace needed about twice the energy that their measured desorption temperatures imply (2.1 eV or 93% more, for an assumed prefactor of 10¹⁴ per second), which missed our mark, so a real face probably loses them by another route. These checks, and any counts of repeated searches, are from calculations in our DFT code, another code. The quickest 26 of 28 steps that were searched afresh in both codes had the same sort of outcome, though in one a search found only a part of the path. Their r²SCAN+rVV10 barriers and other energies differed by a mean 0.018 eV (under 2%), and by at most 0.05 eV but for two reaction energies (0.13 and 0.28 eV), whose searches probably found different products. The other 2 weren't compared. RPBE has no dispersion term, so can put a state that dispersion binds, as it does a large adsorbed molecule, far too high. The methods' agreement is therefore also counted without it. A value “on a cluster” is a hybrid's on the slab, corrected to the named method on a cluster that is cut from it, and so isn't independent of that hybrid's."], "members": [{"member": "F", "note": "Earlier steps left its group in a pit, and the value includes the relief of any strain there.", "r²SCAN+rVV10": 1.12, "HSE06-D3(BJ)": 1.2, "rev-vdW-DF2": 0.7, "RPBE": 0.72, "ωB97M-V on a cluster": 1.13}, {"member": "Cl", "note": "Earlier steps left its group in a pit, and the value includes the relief of any strain there.", "r²SCAN+rVV10": 0.96, "HSE06-D3(BJ)": 1.02, "rev-vdW-DF2": 0.66, "RPBE": 0.53, "ωB97M-V on a cluster": 0.94}, {"member": "Br", "note": "Earlier steps left its group in a pit, and the value includes the relief of any strain there.", "r²SCAN+rVV10": 0.79, "HSE06-D3(BJ)": 0.81, "rev-vdW-DF2": 0.58, "RPBE": 0.38, "ωB97M-V on a cluster": 0.74}], "agreement": {"margin": 0.03, "all methods but RPBE and ωB97M-V on a cluster": {"on_each_member's_sign": {"agree": 3, "disagree": 0}, "on_each_pair's_order": {"agree": 3, "disagree": 0}}, "all methods": {"on_each_member's_sign": {"agree": 3, "disagree": 0}, "on_each_pair's_order": {"agree": 3, "disagree": 0}}, "HSE06-D3(BJ) against r²SCAN+rVV10": {"on_each_member's_sign": {"agree": 3, "disagree": 0}, "on_each_pair's_order": {"agree": 3, "disagree": 0}, "mean_difference": 0.0533, "mean_absolute_difference_as_percent_of_the_mean_size": 5.6, "mean_absolute_difference_in_changes_between_members_as_percent_of_their_mean_size": 18.2}, "rev-vdW-DF2 against r²SCAN+rVV10": {"on_each_member's_sign": {"agree": 3, "disagree": 0}, "on_each_pair's_order": {"agree": 3, "disagree": 0}, "mean_difference": -0.31, "mean_absolute_difference_as_percent_of_the_mean_size": 32.4, "mean_absolute_difference_in_changes_between_members_as_percent_of_their_mean_size": 63.6}, "RPBE against r²SCAN+rVV10": {"on_each_member's_sign": {"agree": 3, "disagree": 0}, "on_each_pair's_order": {"agree": 3, "disagree": 0}, "mean_difference": -0.413, "mean_absolute_difference_as_percent_of_the_mean_size": 43.2, "mean_absolute_difference_in_changes_between_members_as_percent_of_their_mean_size": 9.1}, "ωB97M-V on a cluster against r²SCAN+rVV10": {"on_each_member's_sign": {"agree": 3, "disagree": 0}, "on_each_pair's_order": {"agree": 3, "disagree": 0}, "mean_difference": -0.02, "mean_absolute_difference_as_percent_of_the_mean_size": 2.8, "mean_absolute_difference_in_changes_between_members_as_percent_of_their_mean_size": 18.2}}}, {"quantity": "the largest rise on the whole way from the reactants to the products, any desorption included, in eV", "methods_and_checks": ["Plane-wave PAW DFT on slabs in VASP 6.6.1, with no zero-point terms. A learned potential proposed the structures, r²SCAN+rVV10 converged them, and any other method is a single point on those. Against seven measured activation energies of eliminations from silanes, halodisilanes and germanes in the gas, r²SCAN+rVV10 with zero-point terms was off by 0.18 eV on average (8%), and missed our mark on the changes between like reactions (0.28 eV off, or about 100% of their mean size). On those molecules ωB97M-V (7%) and CCSD(T) (5%) met our marks. Taking SiF₂, SiCl₂, GeCl₂ or GeBr₂ out of a whole dimer on a perfect (100) terrace needed about twice the energy that their measured desorption temperatures imply (2.1 eV or 93% more, for an assumed prefactor of 10¹⁴ per second), which missed our mark, so a real face probably loses them by another route. These checks, and any counts of repeated searches, are from calculations in our DFT code, another code. The quickest 26 of 28 steps that were searched afresh in both codes had the same sort of outcome, though in one a search found only a part of the path. Their r²SCAN+rVV10 barriers and other energies differed by a mean 0.018 eV (under 2%), and by at most 0.05 eV but for two reaction energies (0.13 and 0.28 eV), whose searches probably found different products. The other 2 weren't compared. RPBE has no dispersion term, so can put a state that dispersion binds, as it does a large adsorbed molecule, far too high. The methods' agreement is therefore also counted without it. A value “on a cluster” is a hybrid's on the slab, corrected to the named method on a cluster that is cut from it, and so isn't independent of that hybrid's."], "members": [{"member": "F", "note": "Earlier steps left its group in a pit, and the value includes the relief of any strain there.", "r²SCAN+rVV10": 1.12, "HSE06-D3(BJ)": 1.2, "rev-vdW-DF2": 0.73, "RPBE": 0.72, "ωB97M-V on a cluster": 1.13}, {"member": "Cl", "note": "Earlier steps left its group in a pit, and the value includes the relief of any strain there.", "r²SCAN+rVV10": 0.97, "HSE06-D3(BJ)": 1.09, "rev-vdW-DF2": 0.78, "RPBE": 0.53, "ωB97M-V on a cluster": 0.94}, {"member": "Br", "note": "Earlier steps left its group in a pit, and the value includes the relief of any strain there.", "r²SCAN+rVV10": 0.89, "HSE06-D3(BJ)": 1.07, "rev-vdW-DF2": 0.75, "RPBE": 0.38, "ωB97M-V on a cluster": 0.8}], "agreement": {"margin": 0.03, "all methods but RPBE and ωB97M-V on a cluster": {"on_each_member's_sign": {"agree": 3, "disagree": 0}, "on_each_pair's_order": {"agree": 0, "disagree": 1, "too_close_to_tell": 2}}, "all methods": {"on_each_member's_sign": {"agree": 3, "disagree": 0}, "on_each_pair's_order": {"agree": 0, "disagree": 1, "too_close_to_tell": 2}}, "HSE06-D3(BJ) against r²SCAN+rVV10": {"on_each_member's_sign": {"agree": 3, "disagree": 0}, "on_each_pair's_order": {"agree": 2, "disagree": 0, "too_close_to_tell": 1}, "mean_difference": 0.127, "mean_absolute_difference_as_percent_of_the_mean_size": 12.8, "mean_absolute_difference_in_changes_between_members_as_percent_of_their_mean_size": 43.5}, "rev-vdW-DF2 against r²SCAN+rVV10": {"on_each_member's_sign": {"agree": 3, "disagree": 0}, "on_each_pair's_order": {"agree": 0, "disagree": 1, "too_close_to_tell": 2}, "mean_difference": -0.24, "mean_absolute_difference_as_percent_of_the_mean_size": 24.2, "mean_absolute_difference_in_changes_between_members_as_percent_of_their_mean_size": 108.7}, "RPBE against r²SCAN+rVV10": {"on_each_member's_sign": {"agree": 3, "disagree": 0}, "on_each_pair's_order": {"agree": 3, "disagree": 0}, "mean_difference": -0.45, "mean_absolute_difference_as_percent_of_the_mean_size": 45.3, "mean_absolute_difference_in_changes_between_members_as_percent_of_their_mean_size": 47.8}, "ωB97M-V on a cluster against r²SCAN+rVV10": {"on_each_member's_sign": {"agree": 3, "disagree": 0}, "on_each_pair's_order": {"agree": 3, "disagree": 0}, "mean_difference": -0.0367, "mean_absolute_difference_as_percent_of_the_mean_size": 4.4, "mean_absolute_difference_in_changes_between_members_as_percent_of_their_mean_size": 43.5}}}, {"quantity": "the reaction energy, in eV", "methods_and_checks": ["Plane-wave PAW DFT on slabs in VASP 6.6.1, with no zero-point terms. A learned potential proposed the structures, r²SCAN+rVV10 converged them, and any other method is a single point on those. Against seven measured activation energies of eliminations from silanes, halodisilanes and germanes in the gas, r²SCAN+rVV10 with zero-point terms was off by 0.18 eV on average (8%), and missed our mark on the changes between like reactions (0.28 eV off, or about 100% of their mean size). On those molecules ωB97M-V (7%) and CCSD(T) (5%) met our marks. Taking SiF₂, SiCl₂, GeCl₂ or GeBr₂ out of a whole dimer on a perfect (100) terrace needed about twice the energy that their measured desorption temperatures imply (2.1 eV or 93% more, for an assumed prefactor of 10¹⁴ per second), which missed our mark, so a real face probably loses them by another route. These checks, and any counts of repeated searches, are from calculations in our DFT code, another code. The quickest 26 of 28 steps that were searched afresh in both codes had the same sort of outcome, though in one a search found only a part of the path. Their r²SCAN+rVV10 barriers and other energies differed by a mean 0.018 eV (under 2%), and by at most 0.05 eV but for two reaction energies (0.13 and 0.28 eV), whose searches probably found different products. The other 2 weren't compared. RPBE has no dispersion term, so can put a state that dispersion binds, as it does a large adsorbed molecule, far too high. The methods' agreement is therefore also counted without it. A value “on a cluster” is a hybrid's on the slab, corrected to the named method on a cluster that is cut from it, and so isn't independent of that hybrid's."], "members": [{"member": "F", "note": "Earlier steps left its group in a pit, and the value includes the relief of any strain there.", "r²SCAN+rVV10": 1.07, "HSE06-D3(BJ)": 1.08, "rev-vdW-DF2": 0.73, "RPBE": 0.13, "ωB97M-V on a cluster": 0.83}, {"member": "Cl", "note": "Earlier steps left its group in a pit, and the value includes the relief of any strain there.", "r²SCAN+rVV10": 0.97, "HSE06-D3(BJ)": 1.09, "rev-vdW-DF2": 0.78, "RPBE": -0.09, "ωB97M-V on a cluster": 0.85}, {"member": "Br", "note": "Earlier steps left its group in a pit, and the value includes the relief of any strain there.", "r²SCAN+rVV10": 0.89, "HSE06-D3(BJ)": 1.07, "rev-vdW-DF2": 0.75, "RPBE": -0.17, "ωB97M-V on a cluster": 0.8}], "agreement": {"margin": 0.03, "all methods but RPBE and ωB97M-V on a cluster": {"on_each_member's_sign": {"agree": 3, "disagree": 0}, "on_each_pair's_order": {"agree": 0, "disagree": 1, "too_close_to_tell": 2}}, "all methods": {"on_each_member's_sign": {"agree": 1, "disagree": 2}, "on_each_pair's_order": {"agree": 0, "disagree": 1, "too_close_to_tell": 2}}, "HSE06-D3(BJ) against r²SCAN+rVV10": {"on_each_member's_sign": {"agree": 3, "disagree": 0}, "on_each_pair's_order": {"agree": 0, "disagree": 0, "too_close_to_tell": 3}, "mean_difference": 0.103, "mean_absolute_difference_as_percent_of_the_mean_size": 10.6, "mean_absolute_difference_in_changes_between_members_as_percent_of_their_mean_size": 94.4}, "rev-vdW-DF2 against r²SCAN+rVV10": {"on_each_member's_sign": {"agree": 3, "disagree": 0}, "on_each_pair's_order": {"agree": 0, "disagree": 1, "too_close_to_tell": 2}, "mean_difference": -0.223, "mean_absolute_difference_as_percent_of_the_mean_size": 22.9, "mean_absolute_difference_in_changes_between_members_as_percent_of_their_mean_size": 111.1}, "RPBE against r²SCAN+rVV10": {"on_each_member's_sign": {"agree": 1, "disagree": 2}, "on_each_pair's_order": {"agree": 3, "disagree": 0}, "mean_difference": -1.02, "mean_absolute_difference_as_percent_of_the_mean_size": 104.4, "mean_absolute_difference_in_changes_between_members_as_percent_of_their_mean_size": 66.7}, "ωB97M-V on a cluster against r²SCAN+rVV10": {"on_each_member's_sign": {"agree": 3, "disagree": 0}, "on_each_pair's_order": {"agree": 1, "disagree": 0, "too_close_to_tell": 2}, "mean_difference": -0.15, "mean_absolute_difference_as_percent_of_the_mean_size": 15.4, "mean_absolute_difference_in_changes_between_members_as_percent_of_their_mean_size": 83.3}}}]}